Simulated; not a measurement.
{"material": "amorphous SiO₂/largely crystalline HfO₂ with an oxide layer of 50% P and 50% V, at 10.9×10¹⁴ cations/cm²", "family": "thinner and thicker dipole layers between amorphous silica and largely crystalline hafnia", "design": {"dopant": "P", "codopant": "V", "share": 50, "cations": 12}, "added_cations_1e14_per_cm2": {"P": 5.44, "V": 5.44}, "method": "Learned potentials made this structure. NEP89 quenched the two films, and PET-MAD relaxed them, and then, with every mass set to 25 u, melted the middle of the stack at 5000 K, held it at 3200 K for 4.5 ps, cooled it to 1400 K in 9 ps and then to 100 K, and relaxed it. r²SCAN at 500 eV (PAW, Γ point, dipole correction) then relaxed it for up to 12 steps, towards 0.12 eV/Å. Atoms tagged 0 stayed where the potentials put them, and those tagged 2 moved as one body. The undoped stacks' and crystalline oxides' values were calculated beforehand in the DFT code, with the same PAW files. A threshold shift is the vacuum step of a blank, which is the same stack with a layer of HfO₂, less this stack's. In trials with P alone, at eight cations a cell, no chain of bonds joined the silica to the hafnia in 3 of 16 cells. The shift of such a cell is that of two separate faces with the oxide between them, and not of a bonded gate stack. The blank's layer has as many cations as this one. What HSE06 adds to the blank is taken from a blank with eight. No cell was tested for whether bonds still join the silica to the hafnia.", "check_against_measurements": "At this dose the method failed its check. With La, Al and Y, mean shifts from the blank were 0.37 V off, where predicting no shift gives 0.29, though the three came out in the measured order. From the stack with no layer, which wasn't the check's zero, they were 0.20 V off. The measured values were interpolated or scaled from other doses, and the other elements and quantities are unchecked at this one. No measured shift was compared for P. No measured shift was compared for V.", "limits": "There is no silicon channel, gate metal or fixed charge, and the layer was put at the interface by hand. The potentials have no explicit long-range electrostatics. PET-MAD's energies favour large dipoles more than r²SCAN's do, so it probably exaggerates differences between layers. The slab's free faces can set its gap. The melt's height is fixed by an assumed volume for each oxide, which the added thickness mostly repeats.", "note": "This is one small glass. Its step scatters from glass to glass by 0.6 to 1.2 V, depending on the layer, so only the mean of many is a prediction. A state's shares are as the DFT code divides it among the atoms, and another division would give other shares.", "zero_of_the_shifts": "The blank only adds HfO₂ to HfO₂, which should shift nothing, yet its vacuum step lies 0.41 ± 0.05 V from that of the stack with no layer, for an unknown cause. So the zero of these shifts is unsure by about that much, and those from the blank were mostly more negative than the measured ones.", "r2SCAN": {"vacuum_step_hafnia_less_silica_eV": -0.263, "slab_gap_eV": 1.738, "highest_filled_state_shares": {"O": 0.93, "Si": 0.0, "Hf": 0.06, "P": 0.0, "V": 0.0}, "lowest_empty_state_shares": {"O": 0.22, "Si": 0.0, "Hf": 0.0, "P": 0.0, "V": 0.77}, "threshold_shift_V": -1.451, "largest_force_left_eV_per_angstrom": 0.747, "dopants": {"P": {"effective_coordination_number": 3.85, "oxygen_bond_angstrom": 1.534, "share_of_its_oxygens_on_Si": 0.27, "share_of_its_oxygens_on_Hf": 0.27}, "V": {"effective_coordination_number": 3.54, "oxygen_bond_angstrom": 1.714, "share_of_its_oxygens_on_Si": 0.1, "share_of_its_oxygens_on_Hf": 0.38}}, "Si_O_Si_bridges": 43, "oxygens_on_one_Si": 10, "O_O_bonds": 0}, "structure_from_the_learned_potentials": {"cell_angstrom": [10.5, 10.5, 32.0], "elements": "O Si Si O O Si Si O O Si O O O O O O Si Si O O O O O Si O O O O O Si O O Si Si Si O O O O O Si O Si O O Si O Si O O O O O O Si Si Si O Si O Si O O O O O Si Si Si O O O O O O O Hf O O Hf Hf O Hf O Hf O O Hf O O O Hf O O Hf O Hf O O Hf O O O O Hf O O O Hf Hf O O O Hf O Hf O Hf O O O Hf O Hf O Hf O O O Hf O O Hf O O Hf O Hf O O O Hf O O O P O V O V O V O O O O O O P O O O P P O V O O O O O O O O V O O O O O P V O O P O", "tags": "011101101001001000001100111100000101100011010011010001100011010011011000122121121211212112122221111211222212211222212111211221121211122122112122111111111111111111111111111111111111111111", "positions_angstrom": [[3.617, 1.126, 7.41], [0.011, 0.95, 11.975], [7.971, 1.906, 13.725], [7.764, 1.084, 10.109], [2.63, 7.328, 5.583], [7.22, 5.256, 11.329], [2.834, 1.403, 11.453], [6.095, 4.151, 5.82], [6.568, 5.242, 15.392], [1.507, 3.139, 6.206], [9.418, 0.23, 6.037], [2.247, 8.389, 10.123], [2.141, 4.634, 5.967], [0.182, 6.115, 6.029], [5.72, 2.591, 10.14], [10.441, 2.784, 5.874], [6.279, 2.517, 6.011], [1.749, 6.162, 6.359], [7.219, 9.412, 6.889], [8.988, 1.961, 7.96], [3.352, 10.391, 11.611], [9.382, 1.492, 13.015], [2.459, 2.173, 5.309], [8.832, 9.543, 6.99], [7.618, 3.698, 11.128], [4.702, 8.196, 11.137], [9.668, 8.146, 10.868], [0.274, 6.876, 12.776], [9.32, 8.074, 6.594], [2.61, 7.685, 8.679], [4.846, 8.746, 6.35], [6.202, 2.205, 7.61], [6.778, 5.261, 6.811], [6.991, 1.525, 16.669], [9.443, 6.507, 6.965], [10.23, 1.129, 10.371], [6.863, 1.584, 12.531], [1.699, 2.822, 7.801], [9.465, 6.393, 8.597], [7.808, 2.2, 5.559], [10.151, 8.406, 12.421], [6.055, 6.033, 10.492], [3.26, 8.761, 6.127], [0.67, 5.963, 10.549], [5.09, 1.649, 5.294], [9.194, 1.832, 6.335], [2.755, 1.697, 9.894], [3.234, 8.816, 11.373], [9.324, 9.931, 8.488], [8.593, 5.954, 11.0], [3.969, 6.852, 8.993], [2.619, 8.9, 7.604], [6.53, 4.688, 8.311], [0.297, 9.868, 12.262], [7.009, 2.185, 11.021], [3.077, 2.262, 8.437], [6.088, 8.315, 7.256], [6.265, 6.781, 6.766], [9.716, 6.665, 10.155], [1.446, 1.642, 12.221], [3.602, 1.123, 5.779], [3.891, 2.452, 12.162], [8.343, 5.433, 6.466], [1.749, 6.509, 7.967], [7.708, 1.266, 15.19], [9.648, 8.477, 14.002], [5.746, 3.326, 8.688], [9.106, 0.901, 9.215], [5.24, 7.304, 9.901], [5.972, 8.356, 8.889], [3.092, 10.142, 5.276], [4.138, 3.494, 8.537], [0.914, 8.764, 16.12], [0.31, 7.902, 24.7], [0.359, 9.653, 26.655], [6.988, 3.99, 20.571], [1.725, 9.651, 25.18], [8.288, 4.881, 18.132], [3.309, 0.558, 20.004], [6.974, 2.644, 25.198], [5.595, 0.666, 22.558], [5.563, 0.899, 24.71], [2.628, 2.27, 21.301], [9.19, 1.355, 20.668], [9.566, 4.396, 26.29], [6.706, 9.616, 23.19], [8.418, 9.649, 26.72], [6.679, 5.597, 19.358], [1.012, 0.724, 21.198], [8.085, 4.394, 24.912], [6.332, 2.608, 22.954], [6.974, 6.146, 25.198], [3.161, 9.649, 26.714], [8.42, 6.149, 26.72], [1.725, 2.65, 25.177], [3.65, 1.052, 22.46], [10.286, 8.292, 22.65], [4.343, 6.531, 13.836], [0.423, 0.005, 18.612], [6.977, 9.646, 25.194], [9.358, 9.974, 22.797], [1.56, 9.372, 23.081], [5.604, 2.645, 26.671], [5.558, 4.394, 24.712], [1.724, 6.151, 25.18], [2.84, 7.902, 24.896], [4.57, 9.264, 22.02], [8.088, 7.896, 24.907], [9.564, 7.898, 26.29], [5.688, 4.526, 22.476], [9.208, 3.044, 22.781], [5.56, 7.89, 24.711], [8.418, 2.644, 26.724], [9.566, 0.898, 26.289], [5.605, 6.143, 26.671], [5.844, 7.75, 22.541], [0.308, 4.4, 24.699], [2.692, 9.653, 21.431], [5.921, 2.799, 16.385], [9.959, 6.489, 16.027], [0.361, 2.651, 26.656], [7.546, 2.14, 19.917], [2.735, 7.802, 20.863], [4.307, 4.399, 26.292], [5.603, 9.647, 26.661], [10.322, 4.71, 22.637], [1.572, 5.905, 22.91], [2.842, 0.899, 24.894], [5.0, 2.376, 18.791], [4.307, 7.898, 26.292], [0.238, 8.813, 20.686], [3.828, 3.918, 21.646], [10.156, 1.334, 22.662], [2.838, 4.403, 24.896], [0.36, 6.149, 26.657], [4.813, 0.118, 18.728], [0.313, 0.904, 24.698], [4.308, 0.898, 26.291], [5.485, 6.198, 20.827], [1.368, 2.701, 22.881], [8.091, 0.897, 24.904], [3.05, 6.025, 21.556], [3.162, 2.65, 26.707], [3.161, 6.152, 26.711], [2.365, 5.384, 19.666], [2.967, 6.821, 13.51], [5.359, 3.752, 13.587], [10.173, 10.309, 19.992], [1.624, 1.065, 15.575], [2.963, 1.963, 15.776], [4.34, 1.528, 14.481], [9.606, 4.947, 17.097], [6.876, 5.531, 12.896], [6.143, 0.283, 17.185], [5.95, 9.053, 19.316], [8.429, 9.683, 19.417], [3.19, 3.384, 16.918], [3.429, 9.217, 15.362], [6.671, 4.579, 14.111], [6.154, 0.91, 20.55], [9.532, 3.729, 16.105], [0.292, 4.316, 12.486], [4.126, 2.811, 13.651], [0.873, 5.574, 12.067], [7.819, 3.529, 13.954], [2.581, 9.752, 16.569], [3.613, 0.878, 16.974], [0.203, 4.535, 20.62], [0.557, 4.671, 18.12], [1.93, 6.8, 14.682], [2.417, 5.747, 12.394], [7.394, 8.21, 21.197], [4.379, 6.248, 22.998], [6.902, 6.029, 23.114], [4.812, 3.465, 17.551], [3.367, 9.182, 17.938], [2.938, 3.422, 14.356], [5.269, 5.011, 18.099], [7.865, 2.005, 17.962], [2.651, 8.188, 12.77], [1.242, 4.389, 19.486], [0.318, 7.596, 15.096], [7.654, 7.324, 18.92], [1.787, 2.966, 19.515], [7.367, 8.61, 19.726], [9.479, 6.454, 22.554]]}, "structure_after_r2SCAN": {"cell_angstrom": [10.5, 10.5, 32.0], "elements": "O Si Si O O Si Si O O Si O O O O O O Si Si O O O O O Si O O O O O Si O O Si Si Si O O O O O Si O Si O O Si O Si O O O O O O Si Si Si O Si O Si O O O O O Si Si Si O O O O O O O Hf O O Hf Hf O Hf O Hf O O Hf O O O Hf O O Hf O Hf O O Hf O O O O Hf O O O Hf Hf O O O Hf O Hf O Hf O O O Hf O Hf O Hf O O O Hf O O Hf O O Hf O Hf O O O Hf O O O P O V O V O V O O O O O O P O O O P P O V O O O O O O O O V O O O O O P V O O P O", "tags": "011101101001001000001100111100000101100011010011010001100011010011011000122121121211212112122221111211222212211222212111211221121211122122112122111111111111111111111111111111111111111111", "positions_angstrom": [[3.617, 1.126, 7.41], [0.07, 0.951, 11.925], [8.056, 1.935, 13.657], [7.802, 1.088, 10.102], [2.63, 7.328, 5.583], [7.222, 5.265, 11.291], [2.896, 1.393, 11.446], [6.095, 4.151, 5.82], [6.671, 5.252, 15.337], [1.507, 3.139, 6.206], [9.418, 0.23, 6.037], [2.258, 8.383, 10.124], [2.141, 4.634, 5.967], [0.182, 6.115, 6.029], [5.742, 2.58, 10.125], [10.441, 2.784, 5.874], [6.279, 2.517, 6.011], [1.749, 6.162, 6.359], [7.219, 9.412, 6.889], [8.988, 1.961, 7.96], [3.395, 10.376, 11.596], [9.443, 1.537, 12.918], [2.459, 2.173, 5.309], [8.832, 9.543, 6.99], [7.646, 3.719, 11.05], [4.709, 8.172, 11.142], [9.7, 8.166, 10.807], [0.282, 6.891, 12.705], [9.32, 8.074, 6.594], [2.61, 7.685, 8.679], [4.846, 8.746, 6.35], [6.202, 2.205, 7.61], [6.778, 5.261, 6.811], [7.097, 1.508, 16.54], [9.443, 6.507, 6.965], [10.292, 1.132, 10.318], [6.923, 1.6, 12.496], [1.699, 2.822, 7.801], [9.465, 6.393, 8.597], [7.808, 2.2, 5.559], [10.137, 8.42, 12.374], [6.055, 6.023, 10.445], [3.26, 8.761, 6.127], [0.648, 5.918, 10.513], [5.09, 1.649, 5.294], [9.194, 1.832, 6.335], [2.784, 1.677, 9.883], [3.244, 8.798, 11.388], [9.324, 9.931, 8.488], [8.579, 6.006, 11.007], [3.969, 6.852, 8.993], [2.619, 8.9, 7.604], [6.53, 4.688, 8.311], [0.315, 9.868, 12.222], [7.044, 2.199, 10.994], [3.077, 2.262, 8.437], [6.088, 8.315, 7.256], [6.265, 6.781, 6.766], [9.719, 6.67, 10.146], [1.502, 1.633, 12.192], [3.602, 1.123, 5.779], [3.943, 2.463, 12.125], [8.343, 5.433, 6.466], [1.749, 6.509, 7.967], [7.853, 1.252, 15.094], [9.562, 8.433, 13.906], [5.746, 3.326, 8.688], [9.134, 0.9, 9.208], [5.238, 7.302, 9.898], [5.972, 8.356, 8.889], [3.092, 10.142, 5.276], [4.138, 3.494, 8.537], [0.482, 8.274, 16.254], [0.467, 7.464, 24.195], [0.515, 9.215, 26.15], [7.068, 3.88, 20.37], [1.881, 9.213, 24.675], [8.436, 4.615, 18.116], [3.42, 0.302, 19.619], [7.13, 2.206, 24.694], [5.719, 0.253, 22.091], [5.719, 0.461, 24.205], [2.804, 1.939, 20.83], [9.364, 0.72, 20.187], [9.722, 3.957, 25.786], [6.898, 9.17, 22.614], [8.574, 9.211, 26.215], [6.91, 5.595, 19.217], [1.149, 0.205, 20.687], [8.241, 3.956, 24.407], [6.533, 2.189, 22.462], [7.13, 5.707, 24.693], [3.317, 9.211, 26.209], [8.576, 5.71, 26.215], [1.881, 2.212, 24.672], [3.786, 0.703, 22.03], [10.518, 7.785, 22.168], [4.305, 6.486, 13.839], [0.805, -0.479, 18.057], [7.133, 9.208, 24.689], [9.574, 9.442, 22.33], [1.738, 8.972, 22.588], [5.76, 2.206, 26.166], [5.714, 3.956, 24.207], [1.88, 5.713, 24.675], [2.996, 7.464, 24.391], [4.738, 8.894, 21.492], [8.244, 7.458, 24.402], [9.72, 7.459, 25.785], [5.749, 4.127, 22.071], [9.265, 2.541, 21.912], [5.716, 7.452, 24.206], [8.575, 2.206, 26.219], [9.722, 0.46, 25.784], [5.761, 5.705, 26.166], [5.954, 7.335, 22.056], [0.464, 3.962, 24.194], [2.865, 9.293, 20.977], [6.122, 2.844, 16.273], [9.766, 6.014, 15.581], [0.517, 2.212, 26.151], [7.808, 2.005, 19.954], [2.73, 7.471, 20.372], [4.463, 3.96, 25.787], [5.759, 9.209, 26.156], [10.419, 4.271, 22.147], [1.653, 5.502, 22.398], [2.998, 0.461, 24.389], [4.924, 2.269, 18.537], [4.463, 7.46, 25.787], [0.251, 8.346, 20.116], [3.93, 3.572, 21.212], [10.322, 0.813, 22.136], [2.994, 3.965, 24.391], [0.516, 5.71, 26.152], [4.944, 0.034, 18.359], [0.469, 0.466, 24.193], [4.464, 0.459, 25.786], [5.322, 5.984, 20.436], [1.438, 2.273, 22.356], [8.247, 0.459, 24.399], [3.204, 5.724, 21.074], [3.318, 2.212, 26.202], [3.318, 5.714, 26.206], [2.469, 4.974, 19.256], [2.929, 6.783, 13.512], [5.443, 3.678, 13.581], [10.368, 9.842, 19.444], [1.227, 2.068, 15.464], [2.76, 2.24, 15.735], [4.141, 1.609, 14.487], [9.559, 4.625, 16.85], [6.833, 5.525, 12.839], [6.067, 0.321, 16.754], [6.13, 8.97, 18.836], [8.652, 9.267, 18.828], [3.315, 3.578, 16.764], [2.541, 9.41, 15.264], [6.714, 4.574, 14.061], [6.311, 0.748, 20.157], [9.342, 3.294, 16.025], [0.265, 4.329, 12.495], [4.108, 2.876, 13.615], [0.868, 5.562, 12.036], [7.886, 3.559, 13.85], [2.345, 9.714, 16.822], [3.148, 0.874, 16.881], [0.23, 4.275, 20.127], [0.661, 4.387, 17.659], [1.874, 6.739, 14.637], [2.405, 5.752, 12.326], [7.429, 7.47, 20.351], [4.444, 5.856, 22.629], [7.003, 5.644, 22.603], [4.961, 3.47, 17.393], [3.638, 8.998, 17.64], [2.966, 3.666, 14.189], [5.498, 4.948, 17.999], [7.876, 1.801, 17.953], [2.651, 8.162, 12.762], [1.294, 4.051, 19.033], [0.132, 7.354, 14.988], [7.615, 7.154, 17.989], [1.741, 2.594, 19.133], [7.485, 8.296, 18.988], [9.575, 6.008, 22.115]]}, "run_times": ["melt and quench of 2 cells with the learned potential PET-MAD, 64 runs (186 atoms): 2,482 to 6,458 s each on 4 vCPUs (AMD EPYC, Intel Xeon).", "r²SCAN relaxation, 127 runs (186 atoms): 178 to 1,046 s each on 16 vCPUs (AMD EPYC, Intel Xeon).", "HSE06 single point, 4 runs (186 atoms): 775 to 1,343 s each on 16 vCPUs (AMD EPYC, Intel Xeon)."]}